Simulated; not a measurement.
{"formula": "Gd3YO6", "space_group": "R-3", "property": "refractive index and optical absorption", "method": {"name": "r²SCAN by independent particles, moved to HSE06's gap, without excitons, local fields, phonons or spin–orbit coupling", "program": "dft", "known_error": "We have no test on magnets, and in our tests on 54 other crystals with direct gaps over 1.2 eV, it missed the refractive index measured below the gap by 3% on average."}, "notes": ["In a magnet one shift for all transitions is crude, and those within an ion's own shell, which colour many such crystals, are missing. r²SCAN misplaces the f levels of Gd, so the transitions from or to them are unreliable.", "The remaining notes are on the crystal's structure and ground state.", "The gap in r²SCAN is typically 20 to 30% too narrow, by our tests.", "r²SCAN can choose the wrong magnetic order, or give one to a crystal that really has none."], "structure": {"cell": {"a": 9.727, "c": 11.405}, "sites": [["Gd", "18f", 0.0386, 0.2658, 0.2096], ["Y", "3a", 0, 0, 0], ["Y", "3b", 0, 0, 0.5], ["O", "18f", 0.0279, 0.1868, 0.8719], ["O", "18f", 0.0269, 0.2168, 0.4036]], "relaxed_in": "r²SCAN", "starting_structure": "a calculated one from the Materials Project"}, "values": {"refractive_index_at_long_wavelengths": 1.94, "electronic_permittivity": 3.75, "refractive_index_at_589_nm": 1.97, "birefringence_at_long_wavelengths": 0.001, "birefringence_at_589_nm": 0.001, "abbe_number": 42, "onset_of_direct_absorption_at_1_per_μm_eV": 5.6, "onset_above_band_gap_eV": 0.08, "onset_of_direct_absorption_at_10_per_μm_eV": 6.23, "direct_absorption_at_589_nm_per_μm": 0, "efficiency_of_an_ideal_solar_cell_0.5_μm_thick_by_direct_absorption_percent": 0.0}, "ground_state": {"method": "r²SCAN", "program": "dft", "energy_above_hull_meV_per_atom": 15, "magnetic_order": "antiferromagnetic"}, "notes_on_the_results": {"notes": ["Every transition is moved up by 1.16 eV, which makes the least direct gap 5.52 eV, as in HSE06. That is also its band gap.", "The transition across r²SCAN's least direct gap, at Γ, is allowed: its Kane energy 2|p|²/m is 1.17 eV, as a mean over polarisations (1.8 across c and 0.00 along c). That is summed over the 2 transitions within about 0.03 eV of the lowest.", "Some polarisation reaches 1 per μm at 5.56 eV, and at 5.76 eV all of them do, a spread of 0.20 eV. By axis, it is first reached at 5.56 eV across c and 5.76 eV along c.", "Up to 13 eV, the mean ε₂, smoothed, has a peak of 4.9 at 10.7 eV.", "The onsets share the error of HSE06's gap. In our tests on crystals other than halides to which it gave 4 to 6 eV, HSE06 missed 14 measured band gaps by 0.4 eV on average, nearly always too narrow, and 28 edges of absorption by as much, either way."]}, "run_times": {"this_property": ["HSE06 single point with band energies (20 atoms, 3×3×3 k-mesh, bands at 1 k-point, spin-polarised): 65 s on 16 vCPUs (AMD EPYC).", "r²SCAN single point with independent-particle optics, 2 runs (20 atoms, 128 k-points, spin-polarised): 80 s (1 k-point for the optics, 119 empty bands) and 33 min (147 empty bands) on 16 vCPUs (AMD EPYC).", "Together these used 9.5 vCPU-hours."]}}